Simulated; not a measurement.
{"subject": "A step of wet etching: the Si–O bond of Si(OH)–O at a bridgehead of the cage Si(OSiH₂O)₃SiH, attacked in water by HF, with 3 further water molecules", "context": "The cluster is a free molecule that stands for one site of SiO₂, with no lattice to hold it. The etchant is met in dilute HF. Clusters and etchants are crossed systematically, so this needn't be a workable etch, and one step's rate isn't a film's etch rate.", "cluster_smiles": "O[Si:1]12O[SiH2]O[SiH](O[SiH2]O1)O[SiH2][O:2]2", "etchant_smiles": "[FH:3]", "numbered_atoms": "1 is the centre, 2 leaves it, and 3 or an atom like it attacks. Protons on N, O, S and halogens are free to move, so the names are of the starting forms.", "total_charge": 0, "method": {"search": "A learned potential (OrbMol-v2), with a correction for the solvent that we fitted to DFT, searched at random for the complexes, intermediates and saddles, with protons passing directly or by way of the other molecules. It kept only paths on which the named etchant breaks the named bond, though a water may bind the centre too, and which leave the cluster's other bonds whole. So an attack by another of the molecules, on another bond or on a capping group may be faster. Most of that search ran on a quicker network that we taught to copy the potential, which then refined the lowest. All structures are closed shells, so no path by way of radicals, or of the solid's own electrons and holes, was searched.", "structures_and_vibrations": "B3LYP-D4 in PySCF, in a C-PCM continuum of water with SMD's radii (but at least 2 Å for metals), then converged the lowest candidates, followed each saddle downhill to both its ends by relaxations in short steps, and gave the vibrations, by differences of its forces. Its basis is def2-SVP on H to F, and def2-TZVP on heavier atoms without the main groups' f functions, with diffuse functions on N, chalcogens and halogens. Every structure, vibration and energy here is from DFT or beyond. ", "energies": "Final energies are single points by PySCF, in the def2-TZVPD basis with density fitting, in SMD's continuum of water at 25 °C, with SMD18's radii for Br and I and at least 2 Å for each metal. Elements past Kr have def2's scalar-relativistic core potentials, and there is no other relativity, no spin–orbit coupling and no counterpoise correction. The second continuum is C-PCM, with 1.2 times the van der Waals radii (1.32 Å for H, and at least 2.4 Å for metals) and no surface tensions. The values in a vacuum are on the same structures. There most ions with two or more negative charges don't bind their last electrons, which only the basis holds in. CCSD(T) is a composite estimate of its basis limit in a vacuum, with ωB97M-V's solvation energy added: Hartree–Fock in quadruple zeta, MP2's correlation extrapolated from triple and quadruple zeta (both by PySCF), and Psi4's DLPNO-CCSD(T) less its local MP2 in triple zeta, with its normal cut-offs, but for a tight one on pairs and looser ones on triples. The bases are jun-cc-pV(n+d)Z for H, B to F and Al to Cl, cc-pwCVnZ for the d block, and aug-cc-pwCVnZ less its highest diffuse shell for the heavier p block, with core potentials from Cu on. The d block's outer cores and the heavier p block's d shells are correlated, and other cores are frozen. On 14 small reactions of ours, the local approximation was 0.014 eV (0.6% of their mean size) from canonical CCSD(T) on average, and at most 0.04 eV (3%), and bound every complex a little too weakly.", "charges_and_bond_orders": "Charges, Wiberg's bond orders (both in intrinsic atomic orbitals) and frontier levels are ωB97M-V's in SMD. Atoms are numbered by their lines in that point's own structure, and angles are in degrees.", "free_energies": "A free energy adds to each method's energy the zero-point and thermal terms of a rigid rotor and harmonic oscillator, with Grimme's free-rotor entropy for soft modes, at 1 mol/L. Each state is the lowest arrangement that was found for it, with no symmetry number or entropy of conformers, so values are for one bond. Changes of conformer and of hydrogen bonds, the moves of protons away from an intermediate's centre or within the reactants' and products' complexes, and a metal's uptake of water are all taken to be fast.", "barriers_and_rates": "The barrier is the largest rise in free energy along the path, from the separate reactants, their complex, or any intermediate that is reached before that rise's top. B3LYP-D4, with estimated thermal terms, judges which minima off the path are so reached. But where such a minimum seemed deep enough to raise the barrier, and its way in lay within about 30 kJ/mol of that top, ωB97M-V at 25 °C settles it for all methods. Every method's barrier is along the path that is lowest by ωB97M-V, which needn't be its own lowest. Rates are Eyring's, with no tunnelling or recrossing. The continuum is that of pure water at 25 °C at every temperature, which is a rough stand-in for a hot or concentrated bath, and its own entropy is counted in the energy. Bringing molecules together costs a gas's entropy here, so a barrier from the separate reactants probably grows too fast with temperature, by roughly 15 kJ/mol in 100 K, and these rates give no reliable activation energy."}, "known_errors": "These calculations missed their check against measurements, in every method. On 31 measured rates of molecules in water, ωB97M-V's barriers are 13 kJ/mol (17%) off on average, which is over a hundredfold in rate. It orders 49 of 53 clearly different pairs of molecules' rates rightly, but its differences are about as far off as the measured ones are large. Against 19 etch rates of Si, Ge and their compounds, each taken as one site's barrier, it's 27 kJ/mol (30%) off, and orders only 16 of 21 clear pairs rightly, so it doesn't predict selectivities. Its 22 activation energies are 30 kJ/mol (51%) too low on average. No molecule tested an oxidation, fluoride's attack on Si, or any bond of Si or Ge but Si–O, and nothing tested HfO₂, ZrO₂, a low-k film or any III–V compound but AlN. For Si–O bonds, ωB97M-V's barriers are 13 kJ/mol (19%) too high on average for four methylsiloxanes with H₃O⁺ and OH⁻, but 30 (30%) too low against six etch rates of silica. In our own tests, three new searches in place of the one, with an earlier and less thorough way of following them up, moved 102 barriers by 4 kJ/mol (6%) on average, 13 of them by over 10, and by at most 26. Converging and vibrating the structures again in a triple-zeta basis on every atom moved 21 smaller cases' barriers by 1.2 kJ/mol (1.4%) on average, and by at most 4. The forces leave out the grid's response. Adding it, on a finer grid, moved 34 structures' free energies by 0.3 kJ/mol on average (0.4% of a typical barrier), and by at most 3.", "separate_reactants": {"about": "The zero of every level is the cluster alone at 1 mol/L, and the etchant together with its waters at 1 mol/L, each in the continuum.", "cluster": {"centre": "Si2", "centre's_charge": 1.95, "centre's_neighbours": [{"atoms": "Si2–O12", "group": "O(Si), which leaves", "length_ang": 1.628, "bond_order": 0.71, "charge": -1.02, "hydrogen_bonds_accepted": 0}, {"atoms": "Si2–O1", "group": "OH", "length_ang": 1.62, "bond_order": 0.79, "charge": -0.9, "hydrogen_bonds_accepted": 0, "angle_from_the_leaving_atom": 111}, {"atoms": "Si2–O3", "group": "O(Si)", "length_ang": 1.624, "bond_order": 0.72, "charge": -1.01, "hydrogen_bonds_accepted": 0, "angle_from_the_leaving_atom": 109}, {"atoms": "Si2–O9", "group": "O(Si)", "length_ang": 1.628, "bond_order": 0.71, "charge": -1.02, "hydrogen_bonds_accepted": 0, "angle_from_the_leaving_atom": 108}], "highest_filled_eV": -10.723, "lowest_empty_eV": 0.723, "imaginary_modes_counted_as_real_per_cm": ["5i"]}, "etchant_with_its_waters": {"molecules": "HF + 3 H₂O", "highest_filled_eV": -11.694}}, "mechanism": "associative: the centre takes a new group, and the bond breaks afterwards", "lowest_path_found": [{"point": "the reactants' complex", "molecules": "Si₅H₈O₇ + HF + 3 H₂O", "free_energy_at_25_C_kJ_per_mol": {"ωB97M-V": 28.7, "PBE0-D3(BJ)": 23.7, "r²SCAN-D4": 23.4, "LC-ωPBE-D3(BJ)": 27.9, "ωB97M-V in C-PCM": 29.4}, "energy_without_thermal_terms_by_ωB97M-V_kJ_per_mol": -32.6, "centre": "Si2", "centre's_charge": 1.93, "centre's_neighbours": [{"atoms": "Si2–O12", "group": "O(Si), which leaves", "length_ang": 1.647, "bond_order": 0.68, "charge": -1.01, "hydrogen_bonds_accepted": 1}, {"atoms": "Si2–O1", "group": "OH", "length_ang": 1.61, "bond_order": 0.81, "charge": -0.9, "hydrogen_bonds_accepted": 1, "angle_from_the_leaving_atom": 111}, {"atoms": "Si2–O3", "group": "O(Si)", "length_ang": 1.628, "bond_order": 0.72, "charge": -1.01, "hydrogen_bonds_accepted": 0, "angle_from_the_leaving_atom": 107}, {"atoms": "Si2–O9", "group": "O(Si)", "length_ang": 1.624, "bond_order": 0.73, "charge": -1.01, "hydrogen_bonds_accepted": 0, "angle_from_the_leaving_atom": 108}]}, {"point": "saddle 1", "what": "Between the two ends of its descents, Si2–F13 forms and H25 moves from F13 to O15.", "unstable_mode_per_cm": "184i", "that_mode_mostly_changes": ["Si2–F13", "F13–H25"], "free_energy_at_25_C_kJ_per_mol": {"ωB97M-V": 57.1, "PBE0-D3(BJ)": 61.9, "r²SCAN-D4": 54.3, "LC-ωPBE-D3(BJ)": 58.8, "ωB97M-V in C-PCM": 67.0}, "energy_without_thermal_terms_by_ωB97M-V_kJ_per_mol": -7.8, "centre": "Si2", "centre's_charge": 1.91, "centre's_neighbours": [{"atoms": "Si2–O12", "group": "O(Si), which leaves", "length_ang": 1.642, "bond_order": 0.69, "charge": -1.01, "hydrogen_bonds_accepted": 0}, {"atoms": "Si2–O1", "group": "OH", "length_ang": 1.635, "bond_order": 0.78, "charge": -0.9, "hydrogen_bonds_accepted": 0, "angle_from_the_leaving_atom": 120}, {"atoms": "Si2–O3", "group": "O(Si)", "length_ang": 1.644, "bond_order": 0.68, "charge": -1.01, "hydrogen_bonds_accepted": 0, "angle_from_the_leaving_atom": 114}, {"atoms": "Si2–O9", "group": "O(Si)", "length_ang": 1.682, "bond_order": 0.63, "charge": -1.02, "hydrogen_bonds_accepted": 0, "angle_from_the_leaving_atom": 100}, {"atoms": "Si2–F13", "group": "F", "length_ang": 2.217, "bond_order": 0.2, "charge": -0.63, "hydrogen_bonds_accepted": 1, "angle_from_the_leaving_atom": 81}], "other_changing_bonds": [{"atoms": "F13–H25", "length_ang": 1.285, "bond_order": 0.28}, {"atoms": "O15–H25", "length_ang": 1.093, "bond_order": 0.54}]}, {"point": "intermediate 1", "what": "an adduct", "molecules": "Si₅H₈O₇F⁻ + H₃O⁺ + 2 H₂O", "free_energy_at_25_C_kJ_per_mol": {"ωB97M-V": 47.6, "PBE0-D3(BJ)": 50.7, "r²SCAN-D4": 42.4, "LC-ωPBE-D3(BJ)": 48.9, "ωB97M-V in C-PCM": 57.9}, "energy_without_thermal_terms_by_ωB97M-V_kJ_per_mol": -25.7, "centre": "Si2", "centre's_charge": 1.91, "centre's_neighbours": [{"atoms": "Si2–O12", "group": "O(Si), which leaves", "length_ang": 1.67, "bond_order": 0.65, "charge": -1.01, "hydrogen_bonds_accepted": 0}, {"atoms": "Si2–O1", "group": "OH", "length_ang": 1.68, "bond_order": 0.7, "charge": -0.86, "hydrogen_bonds_accepted": 1, "angle_from_the_leaving_atom": 121}, {"atoms": "Si2–O3", "group": "O(Si)", "length_ang": 1.671, "bond_order": 0.66, "charge": -1.01, "hydrogen_bonds_accepted": 0, "angle_from_the_leaving_atom": 116}, {"atoms": "Si2–O9", "group": "O(Si)", "length_ang": 1.809, "bond_order": 0.48, "charge": -0.99, "hydrogen_bonds_accepted": 1, "angle_from_the_leaving_atom": 90}, {"atoms": "Si2–F13", "group": "F", "length_ang": 1.717, "bond_order": 0.5, "charge": -0.65, "hydrogen_bonds_accepted": 0, "angle_from_the_leaving_atom": 92}]}, {"point": "saddle 2", "what": "Between the two ends of its descents, Si2–O12 breaks and H26 moves from O14 to O12.", "unstable_mode_per_cm": "554i", "that_mode_mostly_changes": ["O14–H26", "O12–H26"], "free_energy_at_25_C_kJ_per_mol": {"ωB97M-V": 45.2, "PBE0-D3(BJ)": 46.8, "r²SCAN-D4": 38.6, "LC-ωPBE-D3(BJ)": 45.4, "ωB97M-V in C-PCM": 49.4}, "energy_without_thermal_terms_by_ωB97M-V_kJ_per_mol": -18.0, "note": "By ωB97M-V, with the thermal terms, it lies under a neighbouring minimum, and so is no barrier from that side.", "centre": "Si2", "centre's_charge": 1.92, "centre's_neighbours": [{"atoms": "Si2–O12", "group": "OH(Si), which leaves", "length_ang": 1.894, "bond_order": 0.4, "charge": -0.91, "hydrogen_bonds_accepted": 0}, {"atoms": "Si2–O1", "group": "OH", "length_ang": 1.667, "bond_order": 0.71, "charge": -0.87, "hydrogen_bonds_accepted": 1, "angle_from_the_leaving_atom": 85}, {"atoms": "Si2–O3", "group": "O(Si)", "length_ang": 1.659, "bond_order": 0.66, "charge": -1.01, "hydrogen_bonds_accepted": 0, "angle_from_the_leaving_atom": 88}, {"atoms": "Si2–O9", "group": "O(Si)", "length_ang": 1.656, "bond_order": 0.68, "charge": -1.01, "hydrogen_bonds_accepted": 0, "angle_from_the_leaving_atom": 90}, {"atoms": "Si2–F13", "group": "F", "length_ang": 1.693, "bond_order": 0.52, "charge": -0.64, "hydrogen_bonds_accepted": 0, "angle_from_the_leaving_atom": 177}], "other_changing_bonds": [{"atoms": "O12–H26", "length_ang": 1.2, "bond_order": 0.42}, {"atoms": "O14–H26", "length_ang": 1.216, "bond_order": 0.41}]}, {"point": "the products' complex", "molecules": "Si₅H₉O₇F + 3 H₂O", "free_energy_at_25_C_kJ_per_mol": {"ωB97M-V": 2.0, "PBE0-D3(BJ)": -1.3, "r²SCAN-D4": -4.2, "LC-ωPBE-D3(BJ)": 5.2, "ωB97M-V in C-PCM": 4.0}, "energy_without_thermal_terms_by_ωB97M-V_kJ_per_mol": -56.9, "centre": "Si2", "centre's_charge": 2.01, "centre's_neighbours": [{"atoms": "Si2–O12", "group": "OH(Si), which leaves", "length_ang": 3.975, "bond_order": 0, "charge": -0.9, "hydrogen_bonds_accepted": 1}, {"atoms": "Si2–O1", "group": "OH", "length_ang": 1.612, "bond_order": 0.79, "charge": -0.92, "hydrogen_bonds_accepted": 1}, {"atoms": "Si2–O3", "group": "O(Si)", "length_ang": 1.607, "bond_order": 0.74, "charge": -1.01, "hydrogen_bonds_accepted": 0}, {"atoms": "Si2–O9", "group": "O(Si)", "length_ang": 1.611, "bond_order": 0.74, "charge": -1.02, "hydrogen_bonds_accepted": 0}, {"atoms": "Si2–F13", "group": "F", "length_ang": 1.608, "bond_order": 0.63, "charge": -0.58, "hydrogen_bonds_accepted": 0}]}], "barrier": {"at_25_C_kJ_per_mol": {"ωB97M-V": 57.1, "PBE0-D3(BJ)": 61.9, "r²SCAN-D4": 54.3, "LC-ωPBE-D3(BJ)": 58.8, "ωB97M-V in C-PCM": 67.0}, "range_over_the_methods_kJ_per_mol": 12.7, "that_range_as_percent_of_ωB97M-V's_barrier": 22, "by_ωB97M-V_it_runs": "from the separate reactants to saddle 1", "its_parts_by_ωB97M-V_kJ_per_mol": {"energy_in_a_vacuum": 15.0, "the_continuum": -22.9, "zero_point_energy": 7.5, "thermal_enthalpy": -1.1, "minus_T_times_entropy": 58.6}, "the_same_rise_by_the_structures'_B3LYP-D4_kJ_per_mol": 62.2}, "rates": [{"celsius": 25, "barrier_by_ωB97M-V_kJ_per_mol": 57.1, "log10_of_the_rate_per_second_with_1_mol_per_L_of_etchant": {"ωB97M-V": 2.8, "PBE0-D3(BJ)": 2.0, "r²SCAN-D4": 3.3, "LC-ωPBE-D3(BJ)": 2.5, "ωB97M-V in C-PCM": 1.1}, "log10_of_the_dilute_rate_constant_from_the_separate_reactants_by_ωB97M-V_L_per_mol_s": 2.8}, {"celsius": 80, "barrier_by_ωB97M-V_kJ_per_mol": 68.2, "log10_of_the_rate_per_second_with_1_mol_per_L_of_etchant": {"ωB97M-V": 2.8, "PBE0-D3(BJ)": 2.1, "r²SCAN-D4": 3.2, "LC-ωPBE-D3(BJ)": 2.5, "ωB97M-V in C-PCM": 1.3}}], "net_reaction": {"about": "That bond's reaction with the neutral reagent, between separate molecules in the continuum with no explicit water, each at 1 mol/L but for water, which is pure. Against eight measured equilibria, ωB97M-V's net reactions are 28 kJ/mol (109%) too favourable for the four in which HF replaces a borate's OH, and 6 (47%) off on average for the rest. Against the NBS tables (Wagman et al., J. Phys. Chem. Ref. Data 11, Suppl. 2, 1982), ωB97M-V in SMD hydrates a lone HF 14 kJ/mol (43%) too weakly, and a water 4 kJ/mol (16%) too strongly, which by itself makes the side with HF too high.", "smiles": "F + O[Si]12O[SiH2]O[SiH](O[SiH2]O1)O[SiH2]O2 >> O[SiH2]O[SiH]1O[SiH2]O[Si](O)(F)O[SiH2]O1", "free_energy_at_25_C_kJ_per_mol": {"ωB97M-V": -12.5, "PBE0-D3(BJ)": -13.6, "r²SCAN-D4": -19.0, "LC-ωPBE-D3(BJ)": -9.3, "CCSD(T)": -11.2, "ωB97M-V in C-PCM": -10.5}, "energy_without_thermal_terms_by_ωB97M-V_kJ_per_mol": -55.1}, "other_saddles_or_held_points": {"about": "These are the structures' own B3LYP-D4 energies, with no thermal terms, above the reactants' complex. None is on the paths above.", "list": [{"between": ["the products' complex", "an adduct"], "is_a_saddle": true, "energy_kJ_per_mol": 30.5, "changing_bonds_ang": ["Si–O 2.08"]}, {"between": ["intermediate 1", "an adduct"], "is_a_saddle": true, "energy_kJ_per_mol": 41.7, "changing_bonds_ang": ["O–H 1.58", "O–H 1.20", "O–H 1.22"]}, {"between": ["the reactants' complex", "an adduct"], "is_a_saddle": true, "energy_kJ_per_mol": 54.2, "changing_bonds_ang": ["Si–F 2.11", "F–H 1.20", "O–H 1.15", "O–H 1.02", "O–H 1.57"]}]}, "starts_in_the_search": 10137, "series": ["SiOH with three bridges to a siloxane cage, in which what changes is the cage", "Si(OH)–O at a bridgehead of the cage Si(OSiH₂O)₃SiH with each etchant"], "structures_ang": {"the separate cluster": ["O 3.121 0.729 -0.788", "Si 1.586 0.390 -0.397", "O 1.394 -1.207 -0.616", "Si 0.344 -2.466 -0.473", "O -1.126 -1.880 -0.032", "Si -1.972 -0.577 0.472", "O -1.978 0.540 -0.719", "Si -1.043 1.428 -1.739", "O 0.536 1.197 -1.345", "O -1.230 0.056 1.782", "Si 0.129 0.795 2.339", "O 1.268 0.768 1.154", "H 3.446 1.640 -0.723", "H 0.219 -3.132 -1.781", "H 0.834 -3.377 0.578", "H -3.339 -0.963 0.806", "H -1.264 0.962 -3.120", "H -1.373 2.854 -1.568", "H -0.185 2.198 2.667", "H 0.635 0.046 3.503"], "the reactants' complex": ["O -1.222 0.096 -1.657", "Si -0.323 0.617 -0.427", "O -1.038 1.804 0.426", "Si -0.777 3.154 1.332", "O 0.597 2.930 2.209", "Si 1.908 1.964 2.349", "O 2.717 1.960 0.931", "Si 2.646 1.506 -0.648", "O 1.082 1.165 -1.029", "O 1.400 0.441 2.662", "Si 0.336 -0.737 2.247", "O 0.005 -0.605 0.628", "F -2.152 -3.769 -0.689", "O -3.341 -1.364 -1.211", "O 0.128 -1.795 -3.269", "O 0.133 -3.065 -0.893", "H -2.062 -0.435 -1.476", "H -1.914 3.319 2.252", "H -0.591 4.315 0.442", "H 2.774 2.440 3.422", "H 3.467 0.295 -0.834", "H 3.094 2.628 -1.489", "H 0.958 -2.052 2.464", "H -0.911 -0.554 3.012", "H -1.157 -3.482 -0.775", "H -3.003 -2.258 -0.980", "H -3.846 -1.074 -0.435", "H -0.330 -1.019 -2.879", "H 0.983 -1.456 -3.575", "H 0.224 -2.680 -1.808", "H 0.211 -2.290 -0.301"], "saddle 1": ["O 3.175 0.083 1.109", "Si 1.671 0.471 0.596", "O 1.503 1.230 -0.852", "Si 0.425 1.484 -2.049", "O -1.096 1.495 -1.379", "Si -1.737 2.087 0.022", "O -0.686 3.160 0.654", "Si 0.738 3.256 1.495", "O 1.400 1.773 1.625", "O -1.929 0.830 1.044", "Si -1.045 -0.368 1.757", "O 0.403 -0.489 1.007", "F 2.108 -1.266 -0.710", "O -1.946 -1.245 -1.763", "O 0.249 -2.615 -1.328", "O -0.279 -4.233 0.674", "H 3.537 -0.690 0.650", "H 0.712 2.799 -2.652", "H 0.441 0.397 -3.042", "H -3.026 2.717 -0.244", "H 1.618 4.179 0.749", "H 0.449 3.761 2.851", "H -1.764 -1.643 1.586", "H -0.871 -0.025 3.182", "H 1.087 -1.975 -1.039", "H -2.305 -1.428 -2.646", "H -1.802 -0.280 -1.740", "H 0.042 -3.226 -0.552", "H -0.576 -2.058 -1.501", "H 0.486 -4.314 1.267", "H -0.984 -3.865 1.231"], "intermediate 1": ["O 0.660 2.206 -0.300", "Si -0.598 1.093 -0.330", "O -1.200 0.363 1.047", "Si -1.394 -1.156 1.611", "O -2.048 -2.122 0.446", "Si -1.962 -2.529 -1.133", "O -0.408 -2.430 -1.626", "Si 0.848 -1.355 -1.652", "O 0.648 -0.207 -0.503", "O -2.873 -1.484 -2.005", "Si -2.700 0.109 -2.416", "O -1.297 0.632 -1.775", "F -1.718 2.381 -0.141", "O 2.434 -0.080 1.324", "O 1.205 0.660 3.475", "O 3.295 2.071 0.263", "H 0.345 3.116 -0.188", "H -2.351 -1.106 2.733", "H -0.109 -1.749 2.031", "H -2.467 -3.887 -1.326", "H 2.074 -2.106 -1.313", "H 0.940 -0.783 -3.010", "H -3.863 0.847 -1.882", "H -2.615 0.212 -3.885", "H 1.693 -0.206 0.619", "H 2.935 0.746 0.970", "H 1.975 0.204 2.190", "H 1.781 1.085 4.131", "H 0.549 1.337 3.241", "H 3.848 1.932 -0.522", "H 2.371 2.203 -0.074"], "saddle 2": ["O -1.806 -1.205 0.689", "Si -0.495 -1.392 -0.324", "O -0.484 -0.751 -1.854", "Si 0.161 -0.994 -3.336", "O 1.724 -0.461 -3.275", "Si 2.613 0.293 -2.125", "O 3.021 -0.781 -0.969", "Si 2.515 -1.604 0.365", "O 0.941 -2.015 0.214", "O 1.708 1.479 -1.453", "Si 0.348 1.696 -0.552", "O 0.025 0.316 0.310", "F -1.041 -2.908 -0.843", "O 0.195 0.548 2.708", "O -1.924 1.919 3.284", "O -3.099 1.212 0.961", "H -2.408 -1.965 0.693", "H 0.174 -2.423 -3.703", "H -0.589 -0.179 -4.308", "H 3.817 0.859 -2.728", "H 2.719 -0.747 1.551", "H 3.304 -2.846 0.453", "H -0.770 2.056 -1.438", "H 0.620 2.748 0.446", "H -0.619 1.084 3.006", "H 0.106 0.401 1.504", "H -2.435 1.744 2.448", "H 0.145 -0.316 3.149", "H -1.742 2.871 3.286", "H -2.673 0.330 0.837", "H -4.050 1.033 1.003"], "the products' complex": ["O -0.654 1.643 1.882", "Si -1.492 0.282 1.668", "O -2.469 0.438 0.402", "Si -2.952 0.419 -1.163", "O -2.220 -0.808 -1.954", "Si -1.064 -1.945 -2.103", "O -0.726 -2.557 -0.630", "Si -0.056 -2.417 0.855", "O -0.544 -1.015 1.554", "O 0.274 -1.286 -2.751", "Si 1.548 -0.275 -2.491", "O 1.424 0.454 -1.028", "F -2.441 0.049 2.945", "O 1.661 1.578 3.036", "O 0.189 2.728 -0.535", "O 3.037 0.180 1.174", "H 0.232 1.619 2.380", "H -4.409 0.196 -1.189", "H -2.568 1.696 -1.794", "H -1.547 -3.014 -2.976", "H -0.529 -3.547 1.675", "H 1.414 -2.384 0.742", "H 1.553 0.723 -3.581", "H 2.778 -1.091 -2.467", "H 0.922 1.315 -0.912", "H 2.205 1.032 2.406", "H 1.655 1.084 3.870", "H -0.202 2.491 0.336", "H -0.565 2.941 -1.106", "H 2.468 0.235 0.369", "H 3.076 -0.765 1.385"]}, "run_times": ["search by a learned potential (OrbMol-v2) plus a model of solvation (31 atoms): 742 s on 32 vCPUs (Intel Xeon).", "convergence of saddles, with the descents to their ends, by B3LYP-D4 in C-PCM water, in PySCF, 6 runs (31 atoms): 937 to 2,536 s each on 16 vCPUs (AMD EPYC, Intel Xeon).", "relaxation of the lowest candidates by B3LYP-D4 in C-PCM water, in PySCF, 4 runs (22 to 31 atoms): 482 to 877 s each on 16 vCPUs (AMD EPYC, Intel Xeon).", "vibrations by B3LYP-D4 in C-PCM water, in PySCF, 5 runs (31 atoms): 1,304 to 2,118 s each on 32 vCPUs (AMD EPYC, Intel Xeon).", "def2-TZVPD single points in PySCF, in four functionals in SMD water, and in ωB97M-V also in C-PCM and a vacuum, 8 runs (22 to 31 atoms): 445 to 1,385 s each on 8 vCPUs (AMD EPYC, Intel Xeon).", "search by a learned potential (OrbMol-v2) plus a model of solvation, 3 runs (11 to 22 atoms): 231 to 367 s each on 16 vCPUs (AMD EPYC).", "relaxation of the lowest candidates by B3LYP-D4 in C-PCM water, in PySCF (20 atoms): 63 s on 8 vCPUs (Intel Xeon).", "vibrations by B3LYP-D4 in C-PCM water, in PySCF, 2 runs (20 to 22 atoms): 506 to 1,000 s each on 16 vCPUs (AMD EPYC).", "relaxation of the lowest candidates by B3LYP-D4 in C-PCM water, in PySCF, 2 runs (2 to 11 atoms): 12 to 117 s each on 4 vCPUs (AMD EPYC).", "vibrations by B3LYP-D4 in C-PCM water, in PySCF, 2 runs (2 to 11 atoms): 7 to 113 s each on 4 vCPUs (AMD EPYC).", "search by a learned potential (OrbMol-v2) plus a model of solvation (2 atoms): 11 s on 4 vCPUs (AMD EPYC).", "def2-TZVPD single points in PySCF, in four functionals in SMD water, and in ωB97M-V also in C-PCM and a vacuum, 3 runs (2 to 20 atoms): 11 to 708 s each on 4 vCPUs (AMD EPYC, Intel Xeon)."]}